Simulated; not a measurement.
{"formula": "Cu3VTe4", "space_group": "P-43m", "property": "point defect", "of": {"defect": "Sb on Te's site"}, "method": {"name": "r²SCAN+rVV10 supercell at one k-point, searched from several starting structures in PBEsol, corrected for its size, and set against HSE06's band edges", "program": "VASP 6.6.1, with our DFT code for the band edges and the permittivity, and pydefect 0.10.1 for the correction", "known_error": "Twenty-four acceptors' levels were 0.26 eV from measured ones on average, and mostly too deep; formation energies were 0.5 eV off for Schottky and Frenkel pairs, nearly all in halides, and a like calculation of neutral oxygen vacancies was 0.8 eV off."}, "notes": ["Charges from +1 to −1 were calculated, in a supercell of 48 atoms whose images lie 10.1 Å apart. There, at one mean-value k-point, away from Γ, VASP relaxed nine defect structures with PBEsol, and then, with r²SCAN+rVV10, the best at each charge that the defect held. A relaxation stops, often at its first step in the second functional, once it is predicted to gain under 4 meV more in the first or 8 meV in the second, and that gain is counted. One that runs out of steps may have up to 50 meV left. The size correction (after Kumagai and Oba) uses a static permittivity of 11.4.", "The remaining notes are on the crystal's structure and ground state.", "r²SCAN+rVV10 puts Cu's and Ag's filled d levels too high, so such a compound's gap is typically 0.6 to 1.1 eV too narrow, and can close."], "caution": "Some of these results are doubtful; see the notes after them.", "values": {"host_band_gap_eV": 1.1, "stable_charges": [0, -1], "transition_levels": [{"charges": "0/-1", "above_valence_band_eV": 0.17, "below_conduction_band_eV": 0.92, "kind": "probably a shallow acceptor"}], "formation_energy_with_fermi_level_at_valence_band_top_eV": {"0": 1.35, "-1": 1.52}, "formation_energy_with_fermi_level_in_mid_gap_eV": 0.98, "growth_for_these_energies": {"favours_the_defect": "most", "chemical_potentials_from_elements_at_0_K_eV": {"Sb": 0.0, "Te": -0.29}, "in_equilibrium_with": ["elemental Cu", "elemental Sb", "solid VTe₂ (structure by analogy)"]}, "unpaired_electrons": {"0": 1, "-1": 0}}, "structure": {"cell": {"a": 5.846}, "sites": [["Cu", "3c", 0, 0.5, 0.5], ["V", "1b", 0.5, 0.5, 0.5], ["Te", "4e", 0.2467, 0.2467, 0.2467]], "relaxed_in": "r²SCAN+rVV10", "starting_structure": "a calculated one from the Materials Project"}, "ground_state": {"method": "r²SCAN+rVV10", "program": "our DFT code", "energy_above_hull_meV_per_atom": 0, "magnetic_order": "none"}, "notes_on_the_results": {"notes": ["Aligned by the mean electrostatic potential, HSE06's valence-band top lies 0.32 eV below r²SCAN+rVV10's, and its conduction-band bottom 0.05 eV above r²SCAN+rVV10's, whose gap is 0.72 eV with the supercell's settings. These values leave out spin–orbit coupling, which narrows the ground state's gap by 0.09 eV. Unless it is said below, a deep level stays put while those edges move, so its depth changes by that edge's shift.", "At a charge of 0 the hole has a wide orbital made of the band's own states, so that hole's energy is counted from the valence-band top, and moves with it from r²SCAN to HSE06.", "At a charge of −1, it has 3 Cu at 2.54 Å and 1 V at 2.58 Å, where Te had 3 Cu at 2.54 Å and 1 V at 2.56 Å. At a charge of 0, with one unpaired electron and 31% of the atoms' spin on one Sb, two Cu, two Te and one V, it has 3 Cu at 2.52 to 2.57 Å and 1 V at 2.59 Å, where Te had 3 Cu at 2.54 Å and 1 V at 2.56 Å.", "The following capture's numbers are only for information, and aren't settled, since a carrier has a wide orbital, which so small a cell confines. At a charge of 0 the defect can capture an electron from the conduction-band bottom, which frees 0.92 eV. The atoms then move, by 1.2 amu^½ Å in mass-weighted distance, and give 0.03 eV to phonons, so the emission peaks at 0.89 eV. They relax too little within the cell for the phonons' energy to be told from noise, but by a classical estimate the band is 0.10 eV wide at half its height at 300 K. As it came, that energy is 20 meV, for a Huang–Rhys factor of 1.7, which is only for information. The two states' parabolas cross 6.1 eV up, which is the classical barrier to capture without light. Any error in HSE06's gap passes into these energies.", "With the Fermi level at the valence-band top, the formation energy is 1.42 eV at a charge of +1. By these runs that charge is never stable, and in a larger cell the defect may not keep it.", "The level (0/−1) is probably shallow, since nearly all of its depth is the correction for the cell's size. Only the nearest neighbours are listed, so longer bonds may be left out."]}, "run_times": {"this_property": ["Our DFT code, r²SCAN single point, 2 runs (8 atoms): 5 s (54 k-points) and 9 s (256 k-points) on 4 vCPUs (Intel Xeon).", "Our DFT code, r²SCAN single point with band energies (8 atoms, 108 k-points, bands at 51 k-points): 8 s on 16 vCPUs (Intel Xeon).", "Our DFT code, r²SCAN single point with band energies, 2 runs (8 atoms): 7 s (108 k-points, bands at 44 k-points) and 7 s (5×5×5 k-mesh, bands at 4 k-points) on 4 vCPUs.", "Our DFT code, HSE06 single point with band energies (8 atoms, 5×5×5 k-mesh, bands at 4 k-points): 96 s on 16 vCPUs (AMD EPYC).", "Our DFT code, HSE06 single point (8 atoms, 5×5×5 k-mesh): 23 s on 16 vCPUs (AMD EPYC).", "Our DFT code, r²SCAN DFPT Γ-point phonons, permittivity and Born charges with their ground state (8 atoms, 108 k-points, further k-points of its own for the field's response): 1.8 min on 4 vCPUs (Intel Xeon 6975P-C).", "pydefect, finite-size charge corrections, 11 runs: 2 to 3 s each on 4 vCPUs (AMD EPYC), summing to 28 s.", "Its runs, timed or not, include those on the perfect crystal, and any on an element, but not those behind its hull of competing phases."]}}